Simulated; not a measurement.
{"formula": "HfCo2Ga3", "space_group": "P6/mmm", "property": "magnetic ground state among collinear orders", "method": {"name": "r²SCAN", "program": "dft", "known_error": "On metals of V to Ni other than oxides and halides in our tests, it told rightly whether a magnet has a net moment or is an antiferromagnet in 82 of 96, made strong magnets' net moments 14% too large on average, and gave moments to 13 of 22 that have no magnetic order. Its competing phases and elements may have used any of our builds. Put on one zero, their energies agreed within 0.13 meV per atom in nine of ten, but about one magnetic run in fifty ended in another state."}, "notes": ["The moments are spins alone, and a site's is that within a sphere whose radius is about 0.4 of its atom's shortest bond.", "The values with spin–orbit coupling rest on a further run, with no atom moved and the spins started along c. All the others leave it out.", "r²SCAN puts the magnetic metals Cr, Fe and Co too low in energy beside many of their compounds, so one that has been made can seem unstable, most of all where that element is among its competing phases.", "Plain r²SCAN's moments in the antiferromagnetic metals that we tested were about right where the measured ones are large, but 1 to 2 μB too high where those are about 2 μB or less. Plain r²SCAN also gives moments, small or large, to many metals that have no magnetic order."], "caution": "Some of these results are doubtful; see the notes after them.", "structure": {"cell": {"a": 4.992, "c": 3.915}, "sites": [["Hf", "1a", 0, 0, 0], ["Co", "2c", "1/3", "2/3", 0], ["Ga", "3g", 0.5, 0, 0.5]], "relaxed_in": "r²SCAN", "starting_structure": "a calculated one from the Alexandria database"}, "values": {"magnetic_order": "antiferromagnetic", "kind_of_order_is_decided_in_this_method": false, "net_moment_μB_per_formula_unit": 0.0, "site_moments_μB": {"Co": [0.52, -0.52]}, "with_spin_orbit": {"sizes_of_spin_moments_μB": {"Co": 0.53}}, "without_it_on_the_same_k_points": {"sizes_of_spin_moments_μB": {"Co": 0.55}}, "list_of_orders": [{"order": "the ground state's order (spins opposed in 2/3 of the Co–Co pairs at 2.88 Å)", "energy_meV_per_magnetic_atom": -2.3}, {"order": "no moments", "energy_meV_per_magnetic_atom": 0}]}, "ground_state": {"method": "r²SCAN", "program": "dft", "energy_above_hull_meV_per_atom": 99}, "notes_on_the_results": {"notes": ["By their coarse meshes of k-points, the list's energies can be several meV off.", "The magnetic order is undecided, since the lowest states are too close to rank with confidence. The values are for one of them. Spins are opposed in 2/3 of the Co–Co pairs at 2.88 Å and in all at 3.91 Å. The spins form (101) layers 1.0 to 1.9 Å apart, two up and two down. DFT often gives a metal weak moments that the real one lacks, so this one's may not be real.", "This is the lowest state found from ten collinear starts. The list's distances and energies, per Co, are from rougher runs with fewer k-points, on the structure relaxed from parallel spins. With the two compared states relaxed and with the full k-points, this state lies 3.0 meV per Co below the state without moments."]}}